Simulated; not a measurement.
{"formula": "(H3O)2SiF6·2H2O", "space_group": "P2_1/c", "property": "orbital make-up of the electronic states", "method": {"name": "r²SCAN+rVV10, with Löwdin's projections of the states", "program": "our DFT code", "known_error": "In our tests on 61 crystals, our DFT code and VASP agreed within 0.05 eV on a centre and 1 point on a share nine times in ten, but another choice of orbitals often changes a share by 10 to 60% of itself, and typically moves a centre by 0.1 eV, or by 0.3 for an early metal's d and 0.7 for a metal's p."}, "notes": ["Our DFT code projects the states on free atoms' orbitals, made orthogonal by Löwdin's method, and our own script averages over energy, so counts and shares are approximate.", "A shell's centre is the mean energy of the middle 80% of its filled states, over all its element's atoms, and its marks are the means around their 10% and 90% points. Its count includes its share of the bonds, so a formally empty shell has one too.", "What a shell has below the lowest energy that is counted, as in the 2s bands of N, O and F, is left out, so its count can be short.", "Energies are from the valence-band top, and states are counted down to −12 eV. A shell may have gaps between its marks, so its centre is a mean and needn't be a level. Weight in a distant band can pull a mark far out, and the centre too.", "The shares of the highest filled and the lowest empty state are means over any states that are degenerate with them. Those within 0.3 eV can differ, since a flatter band nearby can outweigh that state.", "The remaining notes are on the crystal's structure and ground state.", "In a crystal of molecules, the gap in r²SCAN+rVV10 was typically 35 to 45% narrower than by G₀W₀ in our tests."], "caution": "Some of these results are doubtful; see the notes after them.", "values": {"filled_shells": {"H 1s": {"electrons_per_atom": 0.4, "centre_eV": -6.34, "lower_mark_eV": -7.0, "upper_mark_eV": -4.0}, "Si 3p": {"electrons_per_atom": 0.6, "centre_eV": -4.31, "lower_mark_eV": -5.0, "upper_mark_eV": -3.1}, "O 2p": {"electrons_per_atom": 5.0, "centre_eV": -3.41, "lower_mark_eV": -6.8, "upper_mark_eV": -0.3}, "F 2p": {"electrons_per_atom": 5.6, "centre_eV": -2.24, "lower_mark_eV": -5.0, "upper_mark_eV": -0.6}}, "shares_within_0.3_eV_of_the_valence_band_top_percent": {"O 2p": 93, "F 2p": 6, "the rest": 1}, "shares_within_0.3_eV_of_the_conduction_band_bottom_percent": {"H 1s": 57, "O 2p": 2, "F 2p": 1, "Si 3p": 1, "the rest": 39}, "shares_of_the_highest_filled_state_percent": {"O 2p": 97, "F 2p": 2, "the rest": 1}, "shares_of_the_lowest_empty_state_percent": {"H 1s": 58, "O 2p": 2, "F 2p": 1, "the rest": 40}}, "structure": {"cell": {"a": 5.916, "b": 9.765, "c": 6.307, "beta": 105.56}, "sites": [["H", "4e", 0.1715, 0.1142, 0.6519], ["H", "4e", 0.2147, 0.1234, 0.4131], ["H", "4e", 0.2587, 0.7344, 0.7595], ["H", "4e", 0.4054, 0.6367, 0.3581], ["H", "4e", 0.4269, 0.1929, 0.6352], ["Si", "2a", 0, 0, 0], ["O", "4e", 0.2939, 0.1117, 0.5717], ["O", "4e", 0.4078, 0.7193, 0.2713], ["F", "4e", 0.0388, 0.6031, 0.7262], ["F", "4e", 0.057, 0.1396, 0.1662], ["F", "4e", 0.2855, 0.5134, 0.5146]], "relaxed_in": "r²SCAN+rVV10", "starting_structure": "a calculated one from the Materials Project"}, "ground_state": {"method": "r²SCAN+rVV10", "program": "our DFT code", "energy_above_hull_meV_per_atom": 0, "magnetic_order": "none"}, "notes_on_the_results": {"notes": ["The rest of the states lies in shells that aren't named, such as most elements' outer s, or in no orbital, as between the atoms. At the lowest empty state it is so large that the named shells are a poor description."]}, "run_times": {"this_property": ["Our DFT code, r²SCAN+rVV10 single point with density of states (42 atoms, 60 k-points, 540-point k-mesh for the density of states): 52 s on 16 vCPUs (AMD EPYC)."]}}